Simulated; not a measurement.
{"formula": "LiBaAs", "space_group": "P-6m2", "property": "point defect", "of": {"defect": "Se on As's site"}, "method": {"name": "r²SCAN+rVV10 supercell at one k-point, searched from several starting structures in PBEsol, corrected for its size, and set against HSE06's band edges", "program": "VASP 6.6.1, with our DFT code for the band edges and the permittivity, and pydefect 0.10.1 for the correction"}, "notes": ["Charges from +1 to −1 were calculated, in a supercell of 48 atoms whose images lie 11.9 Å apart. There, at one mean-value k-point, away from Γ, VASP relaxed nine defect structures with PBEsol, and then, with r²SCAN+rVV10, the best at each charge that the defect held. A relaxation stops, often at its first step in the second functional, once it is predicted to gain under 4 meV more in the first or 8 meV in the second, and that gain is counted. One that runs out of steps may have up to 50 meV left. The size correction (after Kumagai and Oba) uses a static permittivity of 14 to 31 by axis.", "Only the nearest neighbours are listed, so longer bonds may be left out.", "The remaining notes are on the crystal's structure and ground state.", "A real form can lie above another if it is made at high pressure or temperature. DFT can also misrank two forms, as r²SCAN puts rutile above anatase, and hcp Co above bcc."], "caution": "Some of these results are doubtful; see the notes after them.", "values": {"host_band_gap_eV": 1.22, "stable_charges": [1, 0], "transition_levels": [{"charges": "+1/0", "above_valence_band_eV": 1.22, "below_conduction_band_eV": 0.01, "kind": "shallow donor"}], "formation_energy_with_fermi_level_at_valence_band_top_eV": {"+1": -0.69, "0": 0.52}, "formation_energy_with_fermi_level_in_mid_gap_eV": -0.08, "growth_for_these_energies": {"favours_the_defect": "most", "chemical_potentials_from_elements_at_0_K_eV": {"Se": -4.67, "As": -3.24}, "in_equilibrium_with": ["solid Li₄BaAs₂ from OQMD", "solid Ba₅As₃ from the Materials Project", "solid BaSe from the Materials Project"]}}, "structure": {"cell": {"a": 4.506, "c": 4.571}, "sites": [["Li", "1a", 0, 0, 0], ["Ba", "1d", "1/3", "2/3", 0.5], ["As", "1e", "2/3", "1/3", 0]], "relaxed_in": "r²SCAN+rVV10", "starting_structure": "a calculated one from the Materials Project"}, "ground_state": {"method": "r²SCAN+rVV10", "program": "our DFT code", "energy_above_hull_meV_per_atom": 44, "magnetic_order": "none"}, "notes_on_the_results": {"notes": ["Aligned by the mean electrostatic potential, HSE06's valence-band top lies 0.24 eV below r²SCAN+rVV10's, and its conduction-band bottom 0.09 eV above r²SCAN+rVV10's, whose gap is 0.89 eV with the supercell's settings. Unless it is said below, a deep level stays put while those edges move, so its depth changes by that edge's shift.", "The level (+1/0) is shallow: no deeper state of its electron was found by a search that began in PBEsol, and a hydrogen-like model with a calculated band mass of 0.21 free-electron masses binds it by under 0.01 eV.", "At a charge of +1, it has 3 Li at 2.61 Å and 6 Ba at 3.52 Å, where As had 3 Li at 2.60 Å and 6 Ba at 3.46 Å.", "At a charge of −1 the extra electrons spread widely from each of the search's usual starting structures that settled in PBEsol, whose conduction band lies too low. So three distorted starting structures were relaxed again at a k-point where that band lies 0.08 eV higher. None gave a settled structure with those electrons localised in the gap. A DX centre isn't ruled out.", "With the Fermi level less than 0.69 eV above the valence-band top its energy is below zero, so it would form until it had pushed the Fermi level back.", "The remaining notes are on the crystal's structure and ground state.", "The crystal lies 44 meV per atom above another structure of this formula, one built by analogy with a form of LiBaP, in space group P6_3/mmc.", "At its size, the gap in r²SCAN+rVV10 is typically 20 to 40% too narrow, by our tests, and can be under half the real one."], "on_the_method": {"known_error": "Twenty donors' levels were 0.15 eV from measured ones on average, but the seven deeper than 0.1 eV were 0.4 off and the worst 1.4; formation energies were 0.5 eV off for Schottky and Frenkel pairs, nearly all in halides, and a like calculation of neutral oxygen vacancies was 0.8 eV off."}}, "run_times": {"this_property": ["Our DFT code, r²SCAN single point, 2 runs (3 atoms): 7 s (5×5×5 k-mesh) and 7 s (8×8×8 k-mesh) on 4 vCPUs (AMD EPYC).", "Our DFT code, r²SCAN single point with band energies, 2 runs (3 atoms, 7×7×7 k-mesh): 7 s (bands at 3 k-points) and 11 s (bands at 133 k-points) on 4 vCPUs (AMD EPYC).", "Our DFT code, HSE06 single point with band energies (3 atoms, 6×6×6 k-mesh, bands at 1 k-point): 21 s on 16 vCPUs (AMD EPYC).", "Our DFT code, r²SCAN single point with band energies (3 atoms, 7×7×7 k-mesh, bands at 4 k-points): 8 s on 4 vCPUs (Intel Xeon).", "Our DFT code, r²SCAN DFPT Γ-point phonons, permittivity and Born charges with their ground state (3 atoms, 7×7×7 k-mesh, further k-points of its own for the field's response): 59 s on 4 vCPUs (Intel Xeon).", "pydefect, finite-size charge corrections, 11 runs: 2 to 3 s each on 4 vCPUs (AMD EPYC), summing to 23 s.", "Its runs, timed or not, include those on the perfect crystal, and any on an element, but not those behind its hull of competing phases."]}}